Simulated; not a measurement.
{"material": "amorphous SiO₂/largely crystalline HfO₂ with an oxide layer of 75% Ho and 25% Ba", "family": "dipole layers between amorphous silica and largely crystalline hafnia", "design": {"dopant": "Ba", "codopant": "Ho", "share": 75}, "added_cations_1e14_per_cm2": {"Ba": 1.81, "Ho": 5.44}, "method": "Learned potentials made this structure. NEP89 quenched the two films, and PET-MAD relaxed them, and then, with every mass set to 25 u, melted the middle of the stack at 5000 K, held it at 3200 K for 4.5 ps, cooled it to 1400 K in 9 ps and then to 100 K, and relaxed it. r²SCAN in our DFT code at 500 eV (PAW, Γ point, dipole correction) then relaxed it for up to 12 steps, towards 0.12 eV/Å. Atoms tagged 0 stayed where the potentials put them, and those tagged 2 moved as one body. The undoped stacks' and crystalline oxides' values were calculated beforehand in our DFT code, with the same PAW files. A threshold shift is the vacuum step of a blank, which is the same stack with a layer of HfO₂, less this stack's. The learned potential is poor for open 4f shells, so it melted Y in place of Ho, and only the DFT relaxation tells the two apart. There Ho is trivalent, with its 4f electrons held in the core, so their levels are left out of the gap.", "check_against_measurements": "This method missed its check: for six elements, differences between mean shifts were 0.32 V off, where 0.25 was allowed and predicting no change gives 0.44. That supports a large change's direction, and not its size. The other quantities are unchecked. No measured shift was compared for Ba. No measured shift was compared for Ho.", "limits": "There is no silicon channel, gate metal or fixed charge, and the layer was put at the interface by hand. The potentials have no explicit long-range electrostatics. PET-MAD's energies favour large dipoles more than r²SCAN's do, so it probably exaggerates differences between layers. The slab's free faces can set its gap. The melt's height is fixed by an assumed volume for each oxide, which the added thickness mostly repeats.", "note": "This is one small glass. Its step scatters from glass to glass by 0.6 to 1.2 V, depending on the layer, so only the mean of many is a prediction. A state's shares are as our DFT code divides it among the atoms, and another division would give other shares.", "caution": "Some of these results are doubtful; see the notes after them.", "zero_of_the_shifts": "The blank only adds HfO₂ to HfO₂, which should shift nothing, yet its vacuum step lies 0.26 ± 0.05 V from that of the stack with no layer, for an unknown cause. So the zero of these shifts is unsure by about that much, and those from the blank were mostly more negative than the measured ones.", "threshold_shift_of_all_cells_V": {"mean": -0.553, "standard_error": 0.078, "cells": 128, "mean_from_the_stack_with_no_layer": -0.289}, "r2SCAN": {"vacuum_step_hafnia_less_silica_eV": -1.17, "slab_gap_eV": 4.225, "highest_filled_state_shares": {"O": 0.93, "Si": 0.0, "Hf": 0.04, "Ho": 0.02, "Ba": 0.0}, "lowest_empty_state_shares": {"O": 0.4, "Si": 0.0, "Hf": 0.6, "Ho": 0.0, "Ba": 0.0}, "threshold_shift_V": -0.51, "largest_force_left_eV_per_angstrom": 0.665, "dopants": {"Ba": {"effective_coordination_number": 7.26, "oxygen_bond_angstrom": 2.857, "share_of_its_oxygens_on_Si": 0.44, "share_of_its_oxygens_on_Hf": 0.56}, "Ho": {"effective_coordination_number": 5.03, "oxygen_bond_angstrom": 2.247, "share_of_its_oxygens_on_Si": 0.52, "share_of_its_oxygens_on_Hf": 0.48}}, "Si_O_Si_bridges": 43, "oxygens_on_one_Si": 10, "O_O_bonds": 0}, "structure_from_the_learned_potentials": {"cell_angstrom": [10.5, 10.5, 29.0], "elements": "O O Si O O Si O Si Si O O O Si O O O O O O O O O O Si O O O O O Si Si O Si Si O O O O Si O O O O Si Si O Si Si Si O O Si Si O Si O O O Si O O O Si O Si O O Si O O O Si O O Hf O O O Hf O Hf O O O O O O Hf O O Hf O O O O O Hf O Hf O Hf O Hf O Hf Hf O Hf Hf Hf O Hf O O Hf O O Hf O Hf O Hf O O O O O O O O Hf Hf O Hf O O O O Hf O Hf O O O Ho Ba Ho Ho O O O Ho O O O O O Ba O O Ho O Ho", "tags": "1011100100000111101111000110011001011110001000101000001011010010000110101212212112111221121111211222112222122221212121221122122111121112222112121111111111111111111", "positions_angstrom": [[6.809, 7.677, 11.353], [4.267, 9.809, 8.623], [2.558, 2.744, 10.283], [0.102, 3.147, 13.71], [1.421, 2.643, 11.447], [1.011, 0.326, 6.576], [6.202, 9.382, 6.703], [7.867, 0.162, 11.82], [4.406, 6.244, 7.045], [1.91, 1.123, 5.475], [3.037, 5.492, 7.436], [6.726, 3.792, 5.015], [10.164, 8.204, 6.463], [1.132, 6.524, 9.832], [8.933, 0.352, 13.036], [6.499, 10.017, 12.49], [8.656, 3.812, 11.31], [7.624, 4.59, 7.433], [2.239, 9.445, 10.363], [10.252, 5.555, 15.105], [3.204, 5.657, 11.317], [2.897, 1.316, 9.686], [8.337, 10.475, 7.693], [10.288, 6.881, 9.005], [7.386, 8.302, 8.742], [2.0, 3.823, 9.201], [8.47, 9.604, 10.75], [5.408, 3.419, 7.297], [9.9, 5.67, 7.999], [2.789, 8.907, 11.802], [9.524, 7.01, 15.127], [10.489, 1.35, 7.282], [3.357, 1.663, 6.001], [1.686, 6.227, 11.314], [8.288, 2.269, 6.362], [0.735, 5.167, 12.149], [1.829, 7.616, 12.134], [5.43, 8.078, 13.846], [7.923, 8.152, 10.257], [9.252, 4.658, 5.511], [2.946, 2.609, 7.282], [0.332, 9.541, 5.85], [5.399, 1.48, 15.186], [2.288, 4.052, 7.611], [7.985, 3.82, 6.043], [8.599, 2.178, 8.997], [7.869, 2.866, 10.307], [4.647, 9.438, 7.082], [2.811, 10.322, 9.132], [0.233, 6.815, 5.828], [1.908, 10.267, 7.8], [6.268, 4.406, 8.286], [8.918, 1.454, 7.6], [4.84, 5.424, 5.679], [3.891, 4.424, 12.127], [10.433, 8.205, 8.077], [2.585, 9.83, 13.106], [6.58, 3.719, 9.702], [7.622, 9.087, 7.357], [9.155, 7.101, 10.166], [4.16, 0.255, 6.229], [5.475, 5.844, 8.253], [1.215, 3.643, 12.714], [4.175, 7.852, 6.835], [10.364, 5.351, 6.467], [8.543, 8.26, 6.304], [1.026, 4.237, 6.61], [5.792, 8.519, 12.339], [4.366, 8.612, 11.56], [4.233, 2.712, 5.085], [7.368, 1.547, 11.163], [5.255, 3.833, 5.7], [3.923, 3.233, 11.024], [6.7, 0.832, 23.924], [6.698, 2.621, 19.854], [6.703, 4.331, 23.934], [1.448, 0.829, 23.925], [8.026, 1.101, 19.556], [2.744, 9.572, 23.556], [8.503, 9.342, 18.645], [6.88, 5.967, 19.766], [9.47, 2.579, 22.165], [5.637, 0.807, 20.397], [2.744, 3.982, 13.307], [7.801, 4.165, 19.256], [9.141, 7.831, 23.977], [6.748, 6.078, 21.973], [4.145, 4.143, 18.184], [5.429, 4.373, 20.229], [6.744, 9.581, 21.967], [1.669, 5.865, 19.758], [0.222, 0.806, 20.416], [3.108, 8.563, 19.51], [5.81, 7.842, 20.277], [6.749, 2.588, 21.971], [2.467, 1.034, 19.209], [2.146, 1.264, 17.139], [1.496, 6.075, 21.973], [2.746, 2.575, 23.559], [6.7, 7.832, 23.926], [6.93, 9.79, 19.925], [8.896, 7.329, 16.632], [7.996, 9.578, 23.551], [4.216, 9.574, 22.165], [0.082, 0.829, 22.451], [7.997, 2.577, 23.555], [3.394, 6.098, 18.537], [7.997, 6.078, 23.558], [2.745, 6.073, 23.56], [0.082, 7.828, 22.452], [3.89, 7.825, 23.983], [5.783, 0.765, 17.156], [3.894, 4.324, 23.985], [1.993, 0.478, 15.334], [5.331, 7.826, 22.455], [0.54, 7.838, 20.228], [4.219, 6.076, 22.172], [9.329, 0.574, 17.883], [1.448, 7.825, 23.928], [0.085, 4.329, 22.455], [0.27, 4.373, 20.286], [1.611, 9.739, 19.853], [9.141, 0.826, 23.976], [9.468, 9.579, 22.159], [4.684, 4.817, 16.348], [3.889, 0.82, 23.978], [1.499, 2.585, 21.972], [0.252, 2.107, 18.03], [6.167, 6.573, 17.979], [5.806, 9.572, 18.306], [4.556, 7.863, 18.38], [5.336, 4.328, 22.459], [2.651, 3.986, 19.639], [1.198, 2.553, 19.876], [5.445, 2.538, 18.218], [4.221, 2.578, 22.171], [1.495, 9.576, 21.969], [9.144, 4.326, 23.979], [5.33, 0.826, 22.453], [8.618, 6.795, 19.547], [9.842, 7.8, 18.446], [1.452, 4.328, 23.933], [6.558, 9.831, 15.763], [9.469, 6.078, 22.169], [0.394, 10.189, 14.147], [2.366, 6.087, 15.713], [8.912, 4.588, 13.311], [5.483, 3.617, 14.794], [5.226, 4.652, 12.927], [3.864, 0.257, 17.016], [7.642, 3.365, 14.61], [7.798, 1.08, 14.848], [0.542, 9.677, 18.112], [4.26, 8.063, 16.366], [2.784, 3.099, 17.085], [8.147, 6.77, 14.263], [9.639, 0.34, 15.871], [9.319, 4.259, 17.233], [0.096, 8.144, 14.714], [7.72, 1.573, 17.037], [6.563, 7.672, 15.777], [0.66, 6.202, 18.07], [4.049, 9.933, 14.931]]}, "structure_after_r2SCAN": {"cell_angstrom": [10.5, 10.5, 29.0], "elements": "O O Si O O Si O Si Si O O O Si O O O O O O O O O O Si O O O O O Si Si O Si Si O O O O Si O O O O Si Si O Si Si Si O O Si Si O Si O O O Si O O O Si O Si O O Si O O O Si O O Hf O O O Hf O Hf O O O O O O Hf O O Hf O O O O O Hf O Hf O Hf O Hf O Hf Hf O Hf Hf Hf O Hf O O Hf O O Hf O Hf O Hf O O O O O O O O Hf Hf O Hf O O O O Hf O Hf O O O Ho Ba Ho Ho O O O Ho O O O O O Ba O O Ho O Ho", "tags": "1011100100000111101111000110011001011110001000101000001011010010000110101212212112111221121111211222112222122221212121221122122111121112222112121111111111111111111", "positions_angstrom": [[6.908, 7.59, 11.273], [4.267, 9.809, 8.623], [2.497, 2.722, 10.292], [-0.089, 3.46, 13.553], [1.343, 2.617, 11.47], [1.011, 0.326, 6.576], [6.202, 9.382, 6.703], [7.907, 0.209, 11.784], [4.406, 6.244, 7.045], [1.91, 1.123, 5.475], [3.037, 5.492, 7.436], [6.726, 3.792, 5.015], [10.164, 8.204, 6.463], [1.217, 6.669, 9.703], [9.084, 0.571, 12.832], [6.522, 9.987, 12.35], [8.66, 3.901, 11.245], [7.624, 4.59, 7.433], [2.264, 9.433, 10.349], [10.508, 6.213, 14.451], [3.248, 5.639, 11.025], [2.844, 1.304, 9.688], [8.337, 10.475, 7.693], [10.288, 6.881, 9.005], [7.386, 8.302, 8.742], [1.955, 3.801, 9.196], [8.5, 9.643, 10.696], [5.408, 3.419, 7.297], [9.9, 5.67, 7.999], [2.945, 8.907, 11.728], [9.858, 7.693, 14.615], [10.489, 1.35, 7.282], [3.357, 1.663, 6.001], [1.796, 6.294, 11.143], [8.288, 2.269, 6.362], [0.712, 5.255, 11.825], [2.017, 7.59, 12.099], [5.608, 7.939, 13.681], [7.985, 8.187, 10.228], [9.252, 4.658, 5.511], [2.946, 2.609, 7.282], [0.332, 9.541, 5.85], [6.056, 2.292, 14.591], [2.288, 4.052, 7.611], [7.985, 3.82, 6.043], [8.599, 2.178, 8.997], [7.868, 2.902, 10.296], [4.647, 9.438, 7.082], [2.811, 10.319, 9.119], [0.233, 6.815, 5.828], [1.908, 10.267, 7.8], [6.268, 4.406, 8.286], [8.918, 1.454, 7.6], [4.84, 5.424, 5.679], [3.848, 4.482, 12.006], [10.433, 8.205, 8.077], [2.885, 9.886, 12.992], [6.563, 3.724, 9.696], [7.622, 9.087, 7.357], [9.206, 7.093, 10.21], [4.16, 0.255, 6.229], [5.475, 5.844, 8.253], [1.115, 3.811, 12.585], [4.175, 7.852, 6.835], [10.364, 5.351, 6.467], [8.543, 8.26, 6.304], [1.026, 4.237, 6.61], [5.882, 8.458, 12.206], [4.479, 8.529, 11.384], [4.233, 2.712, 5.085], [7.344, 1.601, 11.157], [5.255, 3.833, 5.7], [3.867, 3.178, 11.039], [7.096, 1.665, 23.336], [7.085, 3.464, 19.242], [7.099, 5.164, 23.346], [1.845, 1.663, 23.337], [8.398, 1.95, 18.894], [3.141, 10.405, 22.968], [8.89, 10.174, 18.016], [7.324, 6.834, 19.225], [9.866, 3.413, 21.577], [6.051, 1.664, 19.809], [2.623, 4.203, 13.131], [8.221, 5.04, 18.755], [9.538, 8.665, 23.389], [7.144, 6.911, 21.385], [4.588, 5.039, 17.702], [5.794, 5.195, 19.625], [7.141, 10.415, 21.379], [2.002, 6.685, 19.176], [0.572, 1.627, 19.793], [3.585, 9.609, 18.96], [6.191, 8.693, 19.736], [7.145, 3.421, 21.383], [2.818, 1.884, 18.552], [2.655, 2.195, 16.478], [1.893, 6.909, 21.385], [3.143, 3.409, 22.97], [7.097, 8.666, 23.338], [7.342, 10.626, 19.334], [9.206, 7.936, 16.125], [8.392, 10.411, 22.963], [4.613, 10.407, 21.577], [0.479, 1.663, 21.863], [8.394, 3.411, 22.967], [3.802, 6.995, 18.189], [8.393, 6.912, 22.97], [3.142, 6.907, 22.972], [0.478, 8.662, 21.864], [4.286, 8.659, 23.395], [6.352, 1.543, 16.497], [4.291, 5.157, 23.397], [2.423, 1.296, 14.696], [5.727, 8.659, 21.867], [0.982, 8.644, 19.624], [4.616, 6.909, 21.584], [9.803, 1.375, 17.322], [1.845, 8.659, 23.34], [0.482, 5.162, 21.867], [0.637, 5.185, 19.721], [1.986, 10.584, 19.26], [9.538, 1.659, 23.388], [9.864, 10.413, 21.571], [5.079, 5.893, 15.981], [4.286, 1.654, 23.39], [1.896, 3.419, 21.383], [0.711, 2.966, 17.373], [6.61, 7.463, 17.472], [6.207, 10.413, 17.751], [4.944, 8.726, 17.895], [5.732, 5.161, 21.871], [2.963, 4.78, 18.922], [1.547, 3.374, 19.264], [5.961, 3.452, 17.505], [4.618, 3.412, 21.583], [1.891, 10.41, 21.381], [9.541, 5.16, 23.39], [5.727, 1.659, 21.865], [9.004, 7.761, 19.092], [10.231, 8.608, 17.854], [1.848, 5.162, 23.345], [6.831, 10.506, 15.2], [9.866, 6.912, 21.581], [0.747, 10.791, 13.752], [2.836, 7.078, 15.097], [9.028, 5.439, 12.804], [5.822, 4.427, 14.644], [5.177, 4.874, 12.721], [4.369, 1.225, 16.363], [7.942, 4.459, 14.313], [8.449, 2.18, 14.221], [0.923, 10.402, 17.539], [4.55, 8.978, 15.927], [3.402, 3.962, 16.335], [8.505, 7.598, 13.698], [10.091, 1.062, 15.362], [9.636, 5.018, 16.611], [0.496, 8.8, 14.396], [8.249, 2.397, 16.38], [6.94, 8.367, 15.363], [1.028, 7.008, 17.476], [4.491, 10.688, 14.462]]}, "notes_on_the_results": {"known_limit": "Where our DFT code holds a lanthanide's 4f shell in the core, it uses pslibrary's PAW files with an added f projector. That projector was set by agreement with VASP, so a repeat in VASP isn't wholly independent. "}, "run_times": ["melt and quench of 2 cells with the learned potential PET-MAD, 64 runs (163 atoms): 2,783 to 5,676 s each on 4 vCPUs (AMD EPYC, Intel Xeon).", "r²SCAN relaxation in our DFT code, 128 runs (163 atoms): 131 to 1,271 s each on 16 vCPUs (AMD EPYC, Intel Xeon).", "HSE06 single point in our DFT code, 4 runs (163 atoms): 660 to 1,453 s each on 16 vCPUs (Intel Xeon)."]}